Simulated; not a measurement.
{"formula": "Nd5Zr3Ni16As12", "space_group": "P-62m", "property": "Bader charges", "method": {"name": "r²SCAN, with Bader's analysis of the density", "program": "our DFT code", "known_error": "In our tests on ten compounds of lanthanides with 4f in the core, our DFT code's charge on the lanthanide was 0.03 to 0.08 e higher than VASP's, and no other element's differed by more."}, "notes": ["Sites are numbered by element in the order of the structure's list, and are given only where an element's atoms differ by 0.05 e or more.", "A Bader charge is not an oxidation state: in a salt it's usually smaller, and in an alloy it also counts how the atoms share the space.", "Our own script averages the atoms' charges, and gives any maximum of the density on a bond between two like atoms of a non-metal or metalloid to those atoms.", "Electrons between the atoms, as in an electride, count as an atom's unless the density has a maximum there.", "The remaining notes are on the crystal's structure and ground state.", "Nd is calculated as trivalent, with its 4f electrons held in the core, so their moment and levels are left out. Its PAW file is pslibrary's, regenerated with an added f projector that was set by agreement with VASP."], "values": {"mean_charges_e": {"Nd": 1.57, "Zr": 1.64, "Ni": -0.16, "As": -0.85}, "charges_of_unlike_sites_e": {"Ni1": -0.43, "Ni2": -0.19, "Ni3": -0.13, "Ni4": -0.12, "As1": -0.86, "As2": -0.79, "As3": -0.88}, "mean_basin_volumes_Å3": {"Nd": 18.4, "Zr": 13.3, "Ni": 13.0, "As": 18.6}}, "structure": {"cell": {"a": 12.761, "c": 3.99}, "sites": [["Nd", "2c", "1/3", "2/3", 0], ["Nd", "3g", 0.1894, 0, 0.5], ["Zr", "3f", 0.5726, 0, 0], ["Ni", "1a", 0, 0, 0], ["Ni", "3g", 0.7251, 0, 0.5], ["Ni", "6j", 0.1871, 0.8079, 0], ["Ni", "6k", 0.1184, 0.4874, 0.5], ["As", "3f", 0.3647, 0, 0], ["As", "3f", 0.8201, 0, 0], ["As", "6k", 0.1729, 0.6996, 0.5]], "relaxed_in": "r²SCAN", "starting_structure": "a calculated one from the Materials Project"}, "ground_state": {"method": "r²SCAN", "program": "our DFT code", "energy_above_hull_meV_per_atom": 0, "magnetic_order_without_4f_moments": "none"}, "run_times": {"this_property": ["Our DFT code, r²SCAN single point with Bader charges (36 atoms, 208 k-points): 4.2 min on 16 vCPUs (Intel Xeon)."]}}